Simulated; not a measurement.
{"formula": "K2(BF4)F2", "space_group": "Cm", "property": "magnetic ground state among collinear orders", "method": {"name": "r²SCAN", "program": "dft", "known_error": "On insulators without a U in our tests, it told rightly whether a magnet has a net moment or is an antiferromagnet in 124 of 135, missed measured ordered moments by 0.4 μB on average, and gave an order to 9 of 22 that really have none. Its competing phases and elements may have used any of our builds. Put on one zero, their energies agreed within 0.13 meV per atom in nine of ten, but about one magnetic run in fifty ended in another state."}, "notes": ["The moments are spins alone, and a site's is that within a sphere whose radius is about 0.4 of its atom's shortest bond.", "A label such as F4 counts that element's sites, in the structure's order.", "Where the moments lie on non-metals, the gap in r²SCAN can be far narrower than a hybrid functional's."], "caution": "Some of these results are doubtful; see the notes after them.", "values": {"magnetic_order": "antiferromagnetic", "kind_of_order_is_decided_in_this_method": false, "net_moment_μB_per_formula_unit": 0.0, "site_moments_μB": {"F4": [0.48, -0.48]}, "list_of_orders": [{"order": "the ground state's order (spins opposed in all of the F4–F4 pairs at 3.53 Å, half at 4.87 Å and all at 4.99 Å)", "energy_meV_per_magnetic_atom": -0.5}, {"order": "spins opposed in all of the F4–F4 pairs at 3.53 Å, half at 4.87 Å and none at 4.99 Å", "energy_meV_per_magnetic_atom": -0.4}, {"order": "spins opposed in none of the F4–F4 pairs at 3.53 Å, none at 4.87 Å and all at 4.99 Å", "energy_meV_per_magnetic_atom": 0.0}, {"order": "parallel spins", "energy_meV_per_magnetic_atom": 0}]}, "structure": {"cell": {"a": 9.607, "b": 5.478, "c": 4.99, "beta": 92.66}, "sites": [["K", "2a", 0, 0, 0], ["K", "2a", 0.3031, 0, 0.5123], ["B", "2a", 0.6186, 0, 0.5835], ["F", "2a", 0.5707, 0, 0.8417], ["F", "2a", 0.7635, 0, 0.5757], ["F", "4b", 0.0648, 0.2885, 0.4519], ["F", "4b", 0.28, 0.1775, 0.0165]], "relaxed_in": "r²SCAN", "starting_structure": "a calculated one from the Alexandria database"}, "ground_state": {"method": "r²SCAN", "program": "dft", "energy_above_hull_meV_per_atom": 41}, "notes_on_the_results": {"notes": ["By their coarse meshes of k-points, the list's energies can be several meV off.", "The lowest orders that were compared lie within 1 meV per magnetic atom of each other, so in this method the crystal would order only below about 10 K, if at all, unless other pairs of spins couple more strongly.", "The magnetic order is undecided, since the lowest states are too close to rank with confidence. One of them has a net moment of 1.0 μB per formula unit, and the values are for another. Spins are parallel out to 1.94 Å, and opposed in all of the F4–F4 pairs at 3.53 Å and in half at 4.87 Å. The spins form (1 1 −1) layers 1.2 to 2.2 Å apart, two up and two down.", "This is the lowest state found from 11 collinear starts. The list's distances and energies, per magnetic atom, are from rougher runs with fewer k-points, on the structure relaxed from parallel spins. With the full k-points, and relaxed only where that promised a gain, this state lies 0.4 meV per magnetic atom below parallel spins. Relaxing this order promised next to no gain, so its structure is the one to which the parallel start relaxed. The gap depends on the order: in r²SCAN and on the same k-points, another state, with a net moment of 1.0 μB per formula unit, has a gap that is 0.17 eV narrower. The list leaves out further states, from 0.0 up. The atoms that count as magnetic here are 1/3 of the F."]}}